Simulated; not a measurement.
{"formula": "VPd9Al2", "space_group": "P4/mmm", "property": "Bader charges", "method": {"name": "r²SCAN, with Bader's analysis of the density", "program": "our DFT code", "known_error": "In our tests on over 100 crystals, our DFT code's and VASP's mean charges of an element differed by 0.01 e in the median, and by about 0.3 e at most, in perchlorates, where our DFT code's match a calculation with all the electrons."}, "notes": ["Sites are numbered by element in the order of the structure's list, and are given only where an element's atoms differ by 0.05 e or more.", "A Bader charge is not an oxidation state: in a salt it's usually smaller, and in an alloy it also counts how the atoms share the space.", "Our own script averages the atoms' charges, and gives any maximum of the density on a bond between two like atoms of a non-metal or metalloid to those atoms.", "Electrons between the atoms, as in an electride, count as an atom's unless the density has a maximum there.", "The remaining notes are on the crystal's structure and ground state.", "r²SCAN can give a metal moments that are too large, or that the real one lacks, and can choose the wrong order."], "structure": {"cell": {"a": 3.867, "c": 11.619}, "sites": [["V", "1a", 0, 0, 0], ["Pd", "1c", 0.5, 0.5, 0], ["Pd", "2e", 0, 0.5, 0.5], ["Pd", "2h", 0.5, 0.5, 0.3319], ["Pd", "4i", 0, 0.5, 0.1643], ["Al", "2g", 0, 0, 0.3384]], "relaxed_in": "r²SCAN", "starting_structure": "a calculated one, made by putting other elements into a structure from the Materials Project or the Crystallography Open Database and relaxing it with the learned potential PET-OMat"}, "values": {"mean_charges_e": {"V": 1.31, "Pd": -0.53, "Al": 1.71}, "charges_of_unlike_sites_e": {"Pd1": -0.39, "Pd2": -0.65, "Pd3": -0.6, "Pd4": -0.46}, "mean_basin_volumes_Å3": {"V": 9.9, "Pd": 16.5, "Al": 7.5}}, "ground_state": {"method": "r²SCAN", "program": "our DFT code", "energy_above_hull_meV_per_atom": 16, "magnetic_order": "antiferromagnetic"}, "run_times": {"this_property": ["Our DFT code, r²SCAN single point with Bader charges (24 atoms, 294 k-points, spin-polarised): 98 s on 16 vCPUs (AMD EPYC)."]}}